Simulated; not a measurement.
{"formula": "Ti4Mo2Au3C3", "space_group": "C2/c", "property": "electric field gradients and quadrupole couplings", "method": {"name": "r²SCAN", "program": "dft", "known_error": "These runs use's own PAW data, which differ from the ground state's."}, "notes": ["The gradients are for atoms at rest. Vzz is the tensor's principal value of largest size. A coupling is the size of eQVzz/h, for the isotope's tabulated quadrupole moment Q (Stone, IAEA, INDC(NDS)-0833, 2021). A site's number counts its element's sites in the structure's order.", "Spin–orbit coupling is left out, which can move the gradients at and beside Au. In our tests it moved some heavy elements' by next to nothing, and Bi's in Bi₂Se₃ by over half."], "caution": "Some of these results are doubtful; see the notes after them.", "values": {"sites": {"Ti1": {"Vzz_1e21_V_per_m2": 1.71, "asymmetry": 0.47, "isotope": "49Ti", "quadrupole_coupling_size_MHz": 10.2, "highest_NQR_line_MHz": 2.13}, "Ti2": {"Vzz_1e21_V_per_m2": 1.72, "asymmetry": 0.37, "isotope": "49Ti", "quadrupole_coupling_size_MHz": 10.3, "highest_NQR_line_MHz": 2.17}, "Mo": {"Vzz_1e21_V_per_m2": 3.09, "asymmetry": 0.66, "isotope": "95Mo", "quadrupole_coupling_size_MHz": 1.64, "highest_NQR_line_MHz": 0.46}, "Au1": {"Vzz_1e21_V_per_m2": -35.6, "asymmetry": 0.13, "Vzz_axis": "at 39° to its shortest bond (to Ti)", "isotope": "197Au", "quadrupole_coupling_size_MHz": 471, "highest_NQR_line_MHz": 236}, "Au2": {"Vzz_1e21_V_per_m2": -34.7, "asymmetry": 0.13, "Vzz_axis": "at 39° to its shortest bond (to Ti)", "isotope": "197Au", "quadrupole_coupling_size_MHz": 458, "highest_NQR_line_MHz": 230}, "C1": {"Vzz_1e21_V_per_m2": -0.8, "asymmetry": 0.2}, "C2": {"Vzz_1e21_V_per_m2": -0.14, "asymmetry": 0.64}}}, "structure": {"cell": {"a": 9.171, "b": 5.32, "c": 13.891, "beta": 102.52}, "sites": [["Ti", "8f", 0.1121, 0.0796, 0.0879], ["Ti", "8f", 0.2196, 0.0859, 0.412], ["Mo", "8f", 0.0606, 0.4146, 0.922], ["Au", "4e", 0, 0.9041, 0.25], ["Au", "8f", 0.161, 0.4203, 0.2488], ["C", "4c", 0.25, 0.25, 0], ["C", "8f", 0.0851, 0.244, 0.5]], "relaxed_in": "r²SCAN", "starting_structure": "a calculated one from the Open Quantum Materials Database"}, "ground_state": {"method": "r²SCAN", "program": "dft", "energy_above_hull_meV_per_atom": 71, "magnetic_order": "none"}, "notes_on_the_results": {"notes": ["By Löwdin's projections in the DFT code, Au1's d orbitals hold 9.59 electrons, and dxy + dx²−y² − (dxz + dyz)/2 − dz² is +0.08, with z along the axis of Vzz; Au2's d orbitals hold 9.60 electrons, and dxy + dx²−y² − (dxz + dyz)/2 − dz² is +0.08, with z along the axis of Vzz. These counts move charge from anions to cations, so they compare only between sites with like neighbours, and to about 0.03 electron. A positive imbalance makes Vzz more positive, but uneven p orbitals, which aren't counted, often outweigh it.", "The gradient at Au1 and Au2 is less sure than the known error says. Those of linear gold(I) were 11 to 38% too small, and those of square-planar gold(III) up to 1.9 mm/s off, most of all where the measured one is near zero.", "At Ti1, Ti2, Mo, C1 and C2, a coarser mesh of k-points may change the gradient by up to a quarter, or by 0.04 × 10²¹ V/m² where it is small."]}, "run_times": {"this_property": ["r²SCAN single point with electric field gradients (24 atoms, 576 k-points): 59 s on 16 vCPUs (Intel Xeon).", "r²SCAN single point with electric field gradients on a coarser k-mesh as a check (24 atoms, 300 k-points): 87 s on 4 vCPUs (Intel Xeon).", "r²SCAN single point (24 atoms, 300 k-points): 84 s on 16 vCPUs (Intel Xeon).", "Together these used 44 vCPU-minutes."]}}